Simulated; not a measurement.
{"formula": "VFe2Rh", "space_group": "P4/mmm", "property": "magnetic ground state among collinear orders", "method": {"name": "r²SCAN", "program": "dft", "known_error": "On metals of V to Ni other than oxides and halides in our tests, it told rightly whether a magnet has a net moment or is an antiferromagnet in 82 of 96, made strong magnets' net moments 14% too large on average, and gave moments to 13 of 22 that have no magnetic order. Its competing phases and elements may have used any of our builds. Put on one zero, their energies agreed within 0.13 meV per atom in nine of ten, but about one magnetic run in fifty ended in another state."}, "notes": ["The moments are spins alone, and a site's is that within a sphere whose radius is about 0.4 of its atom's shortest bond.", "Moments that are too large can reverse the polarisation's sign, as they do in iron.", "r²SCAN puts the magnetic metals Cr, Fe and Co too low in energy beside many of their compounds, so one that has been made can seem unstable, most of all where that element is among its competing phases.", "In our tests r²SCAN made most magnetic metals' net moments too large, a few by over half. A weak moment can be several times too large, and even a large one may not be real."], "caution": "Some of these results are doubtful; see the notes after them.", "structure": {"cell": {"a": 3.703, "c": 3.742}, "sites": [["V", "1a", 0, 0, 0], ["Fe", "2e", 0, 0.5, 0.5], ["Rh", "1c", 0.5, 0.5, 0]], "relaxed_in": "r²SCAN", "starting_structure": "a calculated one from the Alexandria database"}, "values": {"magnetic_order": "ferrimagnetic", "kind_of_order_is_decided_in_this_method": true, "net_moment_μB_per_formula_unit": 3.72, "magnetisation_T": 0.85, "site_moments_μB": {"V": -1.77, "Fe": 2.79, "Rh": 0.39}, "spin_polarisation_at_fermi_level_percent": -84, "list_of_orders": [{"order": "the ground state's order (spins opposed in none of the Fe–Fe pairs at 2.61 Å, all of the Fe–V pairs at 2.63 Å and none of the Fe–Fe pairs at 3.75 Å)", "energy_meV_per_magnetic_atom": 0}, {"order": "spins opposed in all of the Fe–Fe pairs at 2.61 Å and none at 3.75 Å (no moment on V)", "energy_meV_per_magnetic_atom": 155}, {"order": "spins opposed in half of the Fe–Fe pairs at 2.61 Å, 3/4 of the Fe–V pairs at 2.63 Å and none of the Fe–Fe pairs at 3.75 Å (0.6 μB on V)", "energy_meV_per_magnetic_atom": 158}]}, "ground_state": {"method": "r²SCAN", "program": "dft", "energy_above_hull_meV_per_atom": 60}, "notes_on_the_results": {"notes": ["By their coarse meshes of k-points, the list's energies can be several meV off.", "The polarisation is averaged over about 0.1 eV, and is negative since it favours the minority spin.", "Spins are opposed in all of the Fe–V pairs at 2.63 Å and in none of the Fe–Fe pairs at 3.70 Å.", "This is the lowest state found from 11 collinear starts. The list's distances and energies, per V or Fe atom, are from rougher runs with fewer k-points, on the structure relaxed from parallel spins. Some spins of a parallel start turned over by themselves, so there is no relaxed parallel state to compare with. The list leaves out further states, from +158 up."]}}